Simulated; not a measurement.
{"formula": "C10H8N2O2", "space_group": "Pc", "property": "electric field gradients and quadrupole couplings", "method": {"name": "r²SCAN+rVV10", "program": "dft", "known_error": "In our tests on 74 crystals, 83 quadrupole couplings of various elements lay typically 10% from the measured ones, and within 25% four times in five, though small ones can be far off."}, "notes": ["The gradients are for atoms at rest. Vzz is the tensor's principal value of largest size. A coupling is the size of eQVzz/h, for the isotope's tabulated quadrupole moment Q (Stone, IAEA, INDC(NDS)-0833, 2021). A site's number counts its element's sites in the structure's order.", "Our tests had no ²H, and no ¹⁴N in a molecule. Where water or a CH₃, NH₃ or NH₄ group turns, a measured coupling is an average, and can be far smaller.", "The remaining notes are on the crystal's structure and ground state.", "In a crystal of molecules, the gap in r²SCAN+rVV10 was typically 35 to 45% narrower than by G₀W₀ in our tests."], "caution": "Some of these results are doubtful; see the notes after them.", "structure": {"cell": {"a": 3.896, "b": 6.602, "c": 15.661, "beta": 101.76}, "sites": [["C", "2a", 0, 0.0482, 0], ["C", "2a", 0.0077, 0.0429, 0.4201], ["C", "2a", 0.1304, 0.0681, 0.8497], ["C", "2a", 0.4437, 0.4021, 0.1919], ["C", "2a", 0.5456, 0.2777, 0.6857], ["C", "2a", 0.5745, 0.432, 0.1185], ["C", "2a", 0.7712, 0.2578, 0.5498], ["C", "2a", 0.7802, 0.3514, 0.4704], ["C", "2a", 0.8873, 0.0584, 0.5652], ["C", "2a", 0.9013, 0.2441, 0.4065], ["H", "2a", 0.0876, 0.2033, 0.0111], ["H", "2a", 0.2936, 0.3268, 0.8154], ["H", "2a", 0.3613, 0.2633, 0.2181], ["H", "2a", 0.5584, 0.1181, 0.6996], ["H", "2a", 0.631, 0.3284, 0.0702], ["H", "2a", 0.6858, 0.5047, 0.4571], ["H", "2a", 0.8963, 0.0111, 0.1282], ["H", "2a", 0.9105, 0.3156, 0.3447], ["O", "2a", 0.1455, 0.012, 0.28], ["O", "2a", 0.2179, 0.2588, 0.8684], ["N", "2a", 0.4261, 0.4147, 0.7331], ["N", "2a", 0.6412, 0.3627, 0.615]], "relaxed_in": "r²SCAN+rVV10", "starting_structure": "a measured one from the Crystallography Open Database"}, "values": {"sites": {"C1": {"Vzz_1e21_V_per_m2": 3.3, "asymmetry": 0.03}, "C2": {"Vzz_1e21_V_per_m2": 2.08, "asymmetry": 0.59}, "C3": {"Vzz_1e21_V_per_m2": 3.58, "asymmetry": 0.78}, "C4": {"Vzz_1e21_V_per_m2": -2.35, "asymmetry": 0.24}, "C5": {"Vzz_1e21_V_per_m2": -2.43, "asymmetry": 0.08}, "C6": {"Vzz_1e21_V_per_m2": -2.36, "asymmetry": 0.85}, "C7": {"Vzz_1e21_V_per_m2": -3.23, "asymmetry": 0.04}, "C8": {"Vzz_1e21_V_per_m2": 2.43, "asymmetry": 0.31}, "C9": {"Vzz_1e21_V_per_m2": 2.39, "asymmetry": 0.32}, "C10": {"Vzz_1e21_V_per_m2": 3.57, "asymmetry": 0.07}, "H1": {"Vzz_1e21_V_per_m2": 2.86, "asymmetry": 0.04, "isotope": "2H", "quadrupole_coupling_size_MHz": 0.198, "highest_NQR_line_MHz": 0.15}, "H2": {"Vzz_1e21_V_per_m2": 1.63, "asymmetry": 0.2, "isotope": "2H", "quadrupole_coupling_size_MHz": 0.113, "highest_NQR_line_MHz": 0.09}, "H3": {"Vzz_1e21_V_per_m2": 2.79, "asymmetry": 0.09, "isotope": "2H", "quadrupole_coupling_size_MHz": 0.193, "highest_NQR_line_MHz": 0.149}, "H4": {"Vzz_1e21_V_per_m2": 2.92, "asymmetry": 0.11, "isotope": "2H", "quadrupole_coupling_size_MHz": 0.202, "highest_NQR_line_MHz": 0.157}, "H5": {"Vzz_1e21_V_per_m2": 3.01, "asymmetry": 0.11, "isotope": "2H", "quadrupole_coupling_size_MHz": 0.208, "highest_NQR_line_MHz": 0.161}, "H6": {"Vzz_1e21_V_per_m2": 2.85, "asymmetry": 0.08, "isotope": "2H", "quadrupole_coupling_size_MHz": 0.197, "highest_NQR_line_MHz": 0.152}, "H7": {"Vzz_1e21_V_per_m2": 2.79, "asymmetry": 0.09, "isotope": "2H", "quadrupole_coupling_size_MHz": 0.193, "highest_NQR_line_MHz": 0.149}, "H8": {"Vzz_1e21_V_per_m2": 2.85, "asymmetry": 0.03, "isotope": "2H", "quadrupole_coupling_size_MHz": 0.197, "highest_NQR_line_MHz": 0.149}, "O1": {"Vzz_1e21_V_per_m2": -14.7, "asymmetry": 0.17, "isotope": "17O", "quadrupole_coupling_size_MHz": 9.09, "highest_NQR_line_MHz": 2.71}, "O2": {"Vzz_1e21_V_per_m2": 12.1, "asymmetry": 0.11, "isotope": "17O", "quadrupole_coupling_size_MHz": 7.47, "highest_NQR_line_MHz": 2.24}, "N1": {"Vzz_1e21_V_per_m2": -6.42, "asymmetry": 0.19, "Vzz_axis": "at 51° to its shortest bond (to C)", "isotope": "14N", "quadrupole_coupling_size_MHz": 3.17, "highest_NQR_line_MHz": 2.53}, "N2": {"Vzz_1e21_V_per_m2": -4.95, "asymmetry": 0.22, "Vzz_axis": "at 90° to its shortest bond (to C)", "isotope": "14N", "quadrupole_coupling_size_MHz": 2.44, "highest_NQR_line_MHz": 1.96}}}, "ground_state": {"method": "r²SCAN+rVV10", "program": "dft", "energy_above_hull_meV_per_atom": 205, "magnetic_order": "none"}, "notes_on_the_results": {"notes": ["By Löwdin's projections, N1's p orbital along the axis of Vzz holds 1.51 electrons, and the two across it 1.20 each on average; N2's p orbital along the axis of Vzz holds 1.46 electrons, and the two across it 1.20 each on average. These counts move charge from anions to cations, so they compare only between sites with like neighbours, and to about 0.03 electron. In our tests such counts followed large changes of a gradient, but not always those of about 10%.", "Where the asymmetry is near 1, Vzz's sign and axis say little.", "The remaining notes are on the crystal's structure and ground state.", "Its volume ends 7% smaller than in the measured structure from which it began. The calculation leaves out thermal and zero-point expansion."]}, "run_times": {"this_property": ["r²SCAN+rVV10 single point with electric field gradients (44 atoms, 96 k-points): 22 s on 16 vCPUs (Intel Xeon).", "r²SCAN+rVV10 single point (44 atoms, 96 k-points): 65 s on 16 vCPUs (Intel Xeon).", "Together these used 23 vCPU-minutes."]}}